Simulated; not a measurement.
{"formula": "CuInCr4Te8", "space_group": "F-43m", "property": "magnetic moments under pressure", "method": {"name": "r²SCAN+rVV10, from cells of slightly less and more volume with the shape and atoms relaxed, at 0 K", "program": "dft", "known_error": "In our tests of r²SCAN on three strongly magnetic metals, the net moment's fall with pressure was within 12% of the measured one in two of them, but three times too small in YFe₂, and in 29 crystals whose d ln m/d ln V was 1 or more, another meta-GGA found no magnetic order in half, and typically differed by a factor of two in the rest."}, "notes": ["The values leave out spin–orbit coupling.", "The remaining notes are on the crystal's structure and ground state.", "r²SCAN+rVV10 can give a metal moments that are too large, or that the real one lacks, and can choose the wrong order."], "caution": "The crystal's structure or ground state is in some doubt; see the notes after the results.", "structure": {"cell": {"a": 11.435}, "sites": [["Cu", "4a", 0, 0, 0], ["In", "4c", 0.25, 0.25, 0.25], ["Cr", "16e", 0.6293, 0.6293, 0.6293], ["Te", "16e", 0.3892, 0.3892, 0.3892], ["Te", "16e", 0.8678, 0.8678, 0.8678]], "relaxed_in": "r²SCAN+rVV10", "starting_structure": "a calculated one, made by putting other elements into a structure from the Materials Project or the Crystallography Open Database and relaxing it with the learned potential PET-OMat"}, "values": {"log_moment_slope_with_log_volume": 0.63, "hydrostatic_bulk_modulus_GPa": 58.8}, "ground_state": {"method": "r²SCAN+rVV10", "program": "dft", "energy_above_hull_meV_per_atom": 3, "magnetic_order": "ferromagnetic"}, "notes_on_the_results": {"notes": ["With 2% less and more volume (steps of 0.02 in ln V), and the shape and atoms relaxed, in the same magnetic order, the pressure changes by +1.23 and −1.12 GPa, which is a bulk modulus of 58.8 GPa.", "The integral of the spin density's size, which is 1.12 μB per atom, changes by −1.25% when squeezed and by +1.27% when stretched, so d ln m/d ln V is 0.63. The net moment changes by −0.012 and +0.018 μB per formula unit.", "The remaining notes are on the crystal's structure and ground state.", "The ground state's bands, in r²SCAN+rVV10, touch or overlap only slightly, and that functional can close a real gap.", "Spin–orbit coupling takes the ground state's density of states at the Fermi level from 0.06 to 0.10 per eV per atom."]}, "run_times": {"this_property": ["r²SCAN+rVV10 relaxation in a fixed cell, 3 runs (14 atoms, 6×6×6 k-mesh, spin-polarised): from 25 s (3 steps) to 51 s (4 steps) on 16 vCPUs, summing to 1.9 min."]}}